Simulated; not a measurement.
{"step": "CH2CH(O)CHC* + O* → CHCH(O)CHC* + OH*", "face": "Ir(111)", "about": "Part of a network of reactions for the thermal atomic layer deposition of Ir on itself. The slab was cut from the crystal at rev-vdW-DF2's lattice (a = 3.859 Å), and is 11.1 Å thick, with its lowest 67% of atoms held. In rev-vdW-DF2's tests of this slab with Cl, CO and an adatom, a finer k-mesh than the energies' moved an energy of adsorption by up to 0.02 eV (1.0%), a wider cell (where the site was the same) by 0.05 eV (2.3%), and more held layers by 0.06 eV (2.9%), where the percentages are of those energies' mean size.", "method": "Plane-wave PAW DFT in our DFT code. rev-vdW-DF2 made the structures and vibrations, from starts that learned potentials proposed, and r²SCAN+rVV10, optB88-vdW and RPBE are single points on those structures. optB88-vdW is close kin to rev-vdW-DF2, so their agreement shows little, and RPBE has no dispersion, so it binds large fragments too weakly. A star marks what is adsorbed. Each fragment is alone in its cell on a clean face, where a film that grows is crowded and rough. Energies are electronic, with no zero-point energy unless they say so. The slab is Ir96, with its lowest 64 atoms held, in a cell of 1.03 nm² by 27.5 Å, with a dipole correction. Its k-mesh is 2×2 shifted for structures and 3×3 shifted for energies, which are extrapolated from a Gaussian smearing of 0.2 eV. Each energy had a search for lower electronic states. rev-vdW-DF2's also tested for a magnet, and the other methods have spin only where it found one. Wavenumbers are with the slab held still, so by the reduced mass the stretch of a bond to one of its atoms is too low, by up to about half where that atom is much the lighter. Reactants and products are each at their lowest found, and apart, from runs that aren't among those timed here. Atoms count as bonded within 1.22 times the sum of their covalent radii plus 0.1 Å, and hollows of different stacking aren't told apart.", "search": "The learned potential PET-MAD began 18 scans and 40 guesses with the bonds half made, and refined the lowest, which it also tried at 24 other places. Another learned potential climbed from 32 copies of the lowest tops. DFT tried 3 of the lowest paths, and a lower one may exist. Moves between sites and conformers are taken to be faster than the step. One calculator jumped between all these structures, which is the likely cause of any warning on its trajectory's energy.", "known_errors": ["Against 15 barriers of small molecules on Ru, Rh, Ir and NiAl, derived from measurements (three are those of functionals that match molecular beams, one of them RPBE), the mean absolute error was 0.41 eV (46% of the mean size) in rev-vdW-DF2, 0.50 (55%) in r²SCAN+rVV10, 0.35 (39%) in optB88-vdW and 0.16 (18%) in RPBE. On average rev-vdW-DF2 put the 7 from the gas 0.56 eV (77%) too low, the 5 splittings on the surface 0.29 eV (31%) too low and the 3 recombinations 0.28 eV (22%) too high. In rev-vdW-DF2, 29 differences between them of over 0.2 eV (0.87 on average) were 58% off, and 86% had the right sign. So rev-vdW-DF2 missed our pass mark (0.2 eV and 25%, with differences under 50% off and 85% right in sign). RPBE met it. Trends between faces are barely tested. No measured case had a halogen, a precursor or a large ligand, or was on Mo or a silicide.", "A random 162 steps were searched again on PET-MAD alone, about three times as hard and from another seed. In rev-vdW-DF2 its top was over 0.1 eV lower (about 14% of a typical barrier) in 24, and that much higher in 11. Only 10 of the lower ones were converged saddles that lead to the products, and those were at most 0.5 eV lower.", "As a test of the program alone, VASP made r²SCAN+rVV10 single points on the same structures for 1099 steps of smaller fragments without spin. Its barriers differed from our DFT code's by a mean 0.004 eV (0.6% of their mean size), and by at most 0.03."], "outcome": "The top is a saddle that was converged on DFT's forces, with a negative curvature along its mode. DFT relaxations from its two sides gave the structures before and after it. Those could stop at 0.05 eV/Å, so either may be a shelf and no true minimum.", "top_above_the_reactants_eV": {"rev-vdW-DF2": 1.5, "r²SCAN+rVV10": 1.66, "optB88-vdW": 1.53, "RPBE": 1.48, "range": "0.18 eV, 12% of their mean size (0.16 eV without RPBE)"}, "reaction_energy_eV": {"rev-vdW-DF2": 0.63, "r²SCAN+rVV10": 0.63, "optB88-vdW": 0.7, "RPBE": 0.65, "range": "0.07 eV, 11% of their mean size (0.07 eV without RPBE)", "signs": "agree"}, "rates": {"about": "By transition-state theory, at kT/h over the highest in free energy of the top and the two sides, with no tunnelling, diffusion or count of equivalent paths. Where two fragments meet, a constant is per site, and is to be multiplied by both coverages. The adsorbate's atoms vibrate harmonically on a rigid slab, with imaginary modes and those under 50 cm⁻¹ raised to that, which understates the entropy of what is loosely bound.", "°C": [200, 300, 400], "forward": {"rev-vdW-DF2_zero_point_change_to_the_top_eV": -0.16, "rev-vdW-DF2_prefactor_over_the_top_at_300_°C_per_s": "8.6e+12", "log10_rate_constant_per_s": {"rev-vdW-DF2": [-1.4, 1.1, 2.9], "r²SCAN+rVV10": [-3.1, -0.3, 1.7], "optB88-vdW": [-1.7, 0.9, 2.7], "RPBE": [-1.2, 1.3, 3.1], "range": [1.9, 1.6, 1.4], "range_without_RPBE": [1.7, 1.4, 1.2]}}, "backward": {"rev-vdW-DF2_zero_point_change_to_the_top_eV": -0.13, "rev-vdW-DF2_prefactor_over_the_top_at_300_°C_per_s": "4.4e+12", "log10_rate_constant_per_s": {"rev-vdW-DF2": [4.8, 6.2, 7.1], "r²SCAN+rVV10": [3.0, 4.7, 5.9], "optB88-vdW": [5.2, 6.5, 7.5], "RPBE": [5.1, 6.5, 7.4], "range": [2.2, 1.8, 1.6], "range_without_RPBE": [2.2, 1.8, 1.6]}}}, "in_rev-vdW-DF2": {"apart": {"CH2CH(O)CHC*": "C to 3 Ir; C to 1 Ir (×2); O to 1 Ir", "O*": "O to 3 Ir", "CHCH(O)CHC*": "C to 3 Ir; C to 1 Ir; C to 2 Ir; O to 1 Ir", "OH*": "O to 2 Ir"}, "along_the_path": {"before": {"eV_against_the_top_on_the_structures_mesh": -0.49, "parting_C6–H8_Å": 1.1, "forming_H8–O10_Å": 2.17, "bonded": "C to 3 Ir; C to 1 Ir (×2); O to 1 Ir (×2)"}, "top": {"eV_against_the_top_on_the_structures_mesh": 0.0, "parting_C6–H8_Å": 1.32, "forming_H8–O10_Å": 1.26, "bonded": "C to 3 Ir; C to 1 Ir (×2); O to 1 Ir (×2)"}, "after": {"eV_against_the_top_on_the_structures_mesh": -0.68, "parting_C6–H8_Å": 3.13, "forming_H8–O10_Å": 0.98, "bonded": "C to 3 Ir; C to 1 Ir (×2); O to 1 Ir (×2)"}}, "at_the_top": {"bonds_to_the_slab_Å": {"C1–Ir(s)": [2.0, 2.06, 2.08], "C2–Ir(s)": [2.15], "C6–Ir(s)": [2.02], "O9–Ir(s)": [1.98], "O10–Ir(s)": [1.86]}, "own_bonds_Å": {"C1–C2": 1.44, "C2–C4": 1.54, "C4–C6": 1.55, "C6–H8": 1.32, "C4–O9": 1.41, "H8–O10": 1.26}, "bader_charge_e": -1.27, "bader_charges_e": {"C1": -0.37, "C2": -0.08, "C4": 0.55, "C6": -0.26, "O9": -0.89, "O10": -0.73}, "work_function_eV": {"clean": 5.75, "with_it": 5.38}, "d_band_centre_of_the_bonded_atoms_when_clean_eV": -2.13, "largest_move_of_a_slab_atom_Å": 0.16, "wavenumbers_cm-1": "1286i 163 191 213 295 368 424 450 480 522 536 547 600 665 716 814 834 870 891 991 1069 1106 1166 1214 1224 1242 1300 2875 2971 3020", "structure_Å": "C1 0.00 0.00 1.30; C2 0.02 1.21 2.08; H3 -0.89 1.47 2.63; C4 1.26 1.99 2.55; H5 1.32 1.92 3.66; C6 1.15 3.48 2.13; H7 1.73 4.15 2.79; H8 -0.13 3.80 2.26; O9 2.48 1.51 2.05; O10 -1.35 3.96 1.99; Ir(s) -1.49 -0.82 0.14; Ir(s) -0.15 1.59 -0.04; Ir(s) 1.32 -0.85 0.07; Ir(s) 1.28 3.91 0.16; Ir(s) 2.68 1.54 0.08; Ir(s) -1.48 3.93 0.13"}}, "run_times": ["a search for a fragment's poses with the learned potential PET-MAD (105 atoms): 499 s on 16 vCPUs (AMD EPYC).", "a search for a step's saddles with the learned potential PET-MAD (106 atoms): 2,413 s on 16 vCPUs (AMD EPYC).", "rev-vdW-DF2 search for a saddle and its ends in our DFT code, with the learned potential PET-MAD choosing the steps (106 atoms): 1,352 s on 16 vCPUs (Intel Xeon).", "rev-vdW-DF2 relaxation of a slab in our DFT code (96 atoms): 58 s on 16 vCPUs (AMD EPYC).", "rev-vdW-DF2 single point on a slab in our DFT code, with a search for lower electronic states, 3 runs (96 to 106 atoms): 30 to 470 s each on 16 vCPUs (AMD EPYC).", "r²SCAN+rVV10 single point on a slab in our DFT code, with a search for lower electronic states, 2 runs (96 to 106 atoms): 206 to 324 s each on 16 vCPUs (AMD EPYC).", "optB88-vdW single point on a slab in our DFT code, with a search for lower electronic states, 2 runs (96 to 106 atoms): 52 to 195 s each on 16 vCPUs (AMD EPYC).", "RPBE single point on a slab in our DFT code, with a search for lower electronic states, 2 runs (96 to 106 atoms): 39 to 67 s each on 16 vCPUs (AMD EPYC).", "searches for saddles and their ends with a learned potential, and not DFT (106 atoms): 15 s on one shared H100.", "rev-vdW-DF2 force constants of an adsorbate by finite differences in our DFT code, 2 runs (106 atoms): 735 to 764 s each on 16 vCPUs (AMD EPYC)."]}